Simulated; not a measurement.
{"step": "Ti(cyclo[CCHCHCHCH])Cl3* → TiCl3* + cyclo[CCHCHCHCH]*", "face": "TiSi(210)", "about": "Part of a network of reactions for the thermal atomic layer deposition of TiSi on itself. The slab was cut from the crystal at rev-vdW-DF2's lattice (a = 6.520, b = 3.632, c = 4.994 Å), and is 8.2 Å thick, with its lowest 56% of atoms held and Si outermost. In rev-vdW-DF2 it had the lowest surface energy of 38 endings of 9 low-index faces that aren't polar, each in its smallest cell, at chemical potentials midway between those of the film's equilibria with its two neighbouring solids. In rev-vdW-DF2's tests of this slab with Cl, CO and an adatom, a finer k-mesh than the energies' moved an energy of adsorption by up to 0.005 eV (0.3%), a wider cell (where the site was the same) by 0.006 eV (0.4%), and more held layers by 0.03 eV (1.6%), where the percentages are of those energies' mean size.", "method": "Plane-wave PAW DFT in our DFT code. rev-vdW-DF2 made the structures and vibrations, from starts that learned potentials proposed, and r²SCAN+rVV10, optB88-vdW and RPBE are single points on those structures. optB88-vdW is close kin to rev-vdW-DF2, so their agreement shows little, and RPBE has no dispersion, so it binds large fragments too weakly. A star marks what is adsorbed. Each fragment is alone in its cell on a clean face, where a film that grows is crowded and rough. Energies are electronic, with no zero-point energy unless they say so. The slab is Ti32Si32, with its lowest 36 atoms held, in a cell of 0.97 nm² by 25 Å, with a dipole correction. Its k-mesh is 2×2 shifted for structures and 3×3 shifted for energies, which are extrapolated from a Gaussian smearing of 0.2 eV. Each energy had a search for lower electronic states. rev-vdW-DF2's also tested for a magnet, and the other methods have spin only where it found one. Wavenumbers are with the slab held still, so by the reduced mass the stretch of a bond to one of its atoms is too low, by up to about half where that atom is much the lighter. Reactants and products are each at their lowest found, and apart, from runs that aren't among those timed here. Atoms count as bonded within 1.22 times the sum of their covalent radii plus 0.1 Å, and hollows of different stacking aren't told apart.", "search": "The learned potential PET-MAD began 32 scans, and refined the lowest, which it also tried at 24 other places. Another learned potential climbed from 32 copies of the lowest tops. DFT tried 1 of the lowest paths, and a lower one may exist. Moves between sites and conformers are taken to be faster than the step. One calculator jumped between all these structures, which is the likely cause of any warning on its trajectory's energy.", "known_errors": ["Against 15 barriers of small molecules on Ru, Rh, Ir and NiAl, derived from measurements (three are those of functionals that match molecular beams, one of them RPBE), the mean absolute error was 0.41 eV (46% of the mean size) in rev-vdW-DF2, 0.50 (55%) in r²SCAN+rVV10, 0.35 (39%) in optB88-vdW and 0.16 (18%) in RPBE. On average rev-vdW-DF2 put the 7 from the gas 0.56 eV (77%) too low, the 5 splittings on the surface 0.29 eV (31%) too low and the 3 recombinations 0.28 eV (22%) too high. In rev-vdW-DF2, 29 differences between them of over 0.2 eV (0.87 on average) were 58% off, and 86% had the right sign. So rev-vdW-DF2 missed our pass mark (0.2 eV and 25%, with differences under 50% off and 85% right in sign). RPBE met it. Trends between faces are barely tested. No measured case had a halogen, a precursor or a large ligand, or was on Mo or a silicide.", "In all 26 whole reactions that were checked against tabulated enthalpies (of metal halides, carbonyls and RuO₄), all four methods put the way from the gaseous precursor to the film too far uphill, by a mean 1.6 to 1.9 eV a molecule (47% to 57% of the mean size). Their spread doesn't show this error, and how it's shared among the steps is unknown.", "A random 162 steps were searched again on PET-MAD alone, about three times as hard and from another seed. In rev-vdW-DF2 its top was over 0.1 eV lower (about 14% of a typical barrier) in 24, and that much higher in 11. Only 10 of the lower ones were converged saddles that lead to the products, and those were at most 0.5 eV lower.", "As a test of the program alone, VASP made r²SCAN+rVV10 single points on the same structures for 1099 steps of smaller fragments without spin. Its barriers differed from our DFT code's by a mean 0.004 eV (0.6% of their mean size), and by at most 0.03."], "outcome": "The top is a saddle that was converged on DFT's forces, with a negative curvature along its mode. DFT relaxations from its two sides gave the structures before and after it. Those could stop at 0.05 eV/Å, so either may be a shelf and no true minimum. The Ti–C distance is already 2.79 Å in the minimum before this saddle, as such a bond is stretched in the reactant too.", "top_above_the_reactants_eV": {"rev-vdW-DF2": 0.18, "r²SCAN+rVV10": 0.18, "optB88-vdW": 0.15, "RPBE": 0.02, "range": "0.16 eV, 121% of their mean size (0.03 eV without RPBE)"}, "reaction_energy_eV": {"rev-vdW-DF2": -0.08, "r²SCAN+rVV10": -0.13, "optB88-vdW": -0.07, "RPBE": -0.3, "range": "0.23 eV, 159% of their mean size (0.06 eV without RPBE)", "signs": "agree"}, "rates": {"about": "By transition-state theory, at kT/h over the highest in free energy of the top and the two sides, with no tunnelling, diffusion or count of equivalent paths. Where two fragments meet, a constant is per site, and is to be multiplied by both coverages. The adsorbate's atoms vibrate harmonically on a rigid slab, with imaginary modes and those under 50 cm⁻¹ raised to that, which understates the entropy of what is loosely bound.", "°C": [200, 300, 400], "forward": {"rev-vdW-DF2_zero_point_change_to_the_top_eV": 0.0, "rev-vdW-DF2_prefactor_over_the_top_at_300_°C_per_s": "8.0e+12", "log10_rate_constant_per_s": {"rev-vdW-DF2": [10.9, 11.3, 11.5], "r²SCAN+rVV10": [11.0, 11.4, 11.6], "optB88-vdW": [11.3, 11.6, 11.8], "RPBE": [12.7, 12.8, 12.8], "range": [1.8, 1.5, 1.3], "range_without_RPBE": [0.4, 0.3, 0.3]}}, "backward": {"rev-vdW-DF2_zero_point_change_to_the_top_eV": -0.01, "rev-vdW-DF2_prefactor_over_the_top_at_300_°C_per_s": "4.9e+12", "log10_rate_constant_per_s": {"rev-vdW-DF2": [10.0, 10.5, 10.8], "r²SCAN+rVV10": [9.5, 10.1, 10.5], "optB88-vdW": [10.5, 10.9, 11.2], "RPBE": [9.4, 10.0, 10.4], "range": [1.1, 0.9, 0.8], "range_without_RPBE": [1.0, 0.8, 0.7]}}}, "in_rev-vdW-DF2": {"apart": {"Ti(cyclo[CCHCHCHCH])Cl3*": "Ti to 2 Si and 3 Ti; C to 1 Si and 1 Ti; C to 2 Ti; C to 1 Ti (×3); Cl to 1 Ti (×3)", "TiCl3*": "Ti to 2 Si and 3 Ti; Cl to 1 Ti (×3)", "cyclo[CCHCHCHCH]*": "C to 1 Si and 1 Ti; C to 1 Ti (×4)"}, "along_the_path": {"before": {"eV_against_the_top_on_the_structures_mesh": -0.17, "parting_Ti1–C2_Å": 2.79, "bonded": "Ti to 2 Si and 3 Ti; C to 1 Si and 1 Ti; C to 2 Ti; C to 1 Ti (×3); Cl to 1 Ti (×3)"}, "top": {"eV_against_the_top_on_the_structures_mesh": 0.0, "parting_Ti1–C2_Å": 3.8, "bonded": "Ti to 1 Si and 3 Ti; C to 1 Si and 1 Ti; C to 1 Ti (×4); Cl to 1 Ti (×2)"}, "after": {"eV_against_the_top_on_the_structures_mesh": -0.13, "parting_Ti1–C2_Å": 4.69, "bonded": "Ti to 2 Si and 3 Ti; C to 1 Si and 1 Ti; C to 1 Ti (×4); Cl to 1 Ti (×2)"}}, "at_the_top": {"bonds_to_the_slab_Å": {"Ti1–Si(s)": [2.6], "Ti1–Ti(s)": [2.85, 3.1, 3.15], "C2–Si(s)": [1.86], "C2–Ti(s)": [2.28], "C3–Ti(s)": [2.33], "C5–Ti(s)": [2.43], "C7–Ti(s)": [2.44], "C9–Ti(s)": [2.36], "Cl11–Ti(s)": [2.51], "Cl13–Ti(s)": [2.5]}, "own_bonds_Å": {"C2–C3": 1.44, "C3–C5": 1.43, "C5–C7": 1.42, "C2–C9": 1.44, "C7–C9": 1.42, "Ti1–Cl11": 2.34, "Ti1–Cl12": 2.26, "Ti1–Cl13": 2.35}, "bader_charge_e": -1.7, "bader_charges_e": {"Ti1": 1.41, "C2": -0.81, "C3": -0.23, "C5": -0.13, "C7": -0.11, "C9": -0.14, "Cl11": -0.66, "Cl12": -0.6, "Cl13": -0.65}, "work_function_eV": {"clean": 4.59, "with_it": 4.65}, "d_band_centre_of_the_bonded_atoms_when_clean_eV": 1.02, "largest_move_of_a_slab_atom_Å": 0.33, "wavenumbers_cm-1": "45i 57 70 83 101 106 128 174 176 184 196 198 269 289 308 354 360 379 581 641 793 810 822 836 875 888 1011 1026 1048 1124 1157 1302 1319 1378 1399 2873 3108 3127 3138", "structure_Å": "Ti1 0.00 0.00 1.60; C2 -2.84 -2.52 1.45; C3 -4.02 -1.71 1.49; H4 -4.05 -0.61 1.37; C5 -5.09 -2.50 2.01; H6 -6.11 -2.15 2.21; C7 -4.58 -3.79 2.30; H8 -5.14 -4.61 2.75; C9 -3.21 -3.81 1.97; H10 -2.54 -4.67 2.06; Cl11 -1.66 1.53 2.24; Cl12 1.76 1.07 2.54; Cl13 0.60 -2.19 2.20; Si(s) -1.01 -0.33 -0.77; Ti(s) 1.31 0.81 -0.80; Ti(s) -1.59 2.02 -0.21; Ti(s) 0.80 -2.32 -0.29; Ti(s) -4.28 -3.40 -0.09; Si(s) -1.73 -2.48 -0.04"}}, "doubts": ["Some of these results are doubtful; see the notes after them."], "notes_on_the_results": {"doubts": ["Ti(cyclo[CCHCHCHCH])Cl3* is 0.19 eV higher in rev-vdW-DF2 in the lowest pose found with no bond past the usual limit."]}, "run_times": ["a search for a fragment's poses with the learned potential PET-MAD (77 atoms): 797 s on 16 vCPUs (Intel Xeon).", "a search for a step's saddles with the learned potential PET-MAD (77 atoms): 616 s on 16 vCPUs (Intel Xeon).", "rev-vdW-DF2 search for a saddle and its ends in our DFT code, with the learned potential PET-MAD choosing the steps, 2 runs (77 atoms): 192 to 247 s each on 16 vCPUs (AMD EPYC, Intel Xeon).", "rev-vdW-DF2 relaxation of a slab in our DFT code (64 atoms): 52 s on 16 vCPUs (Intel Xeon).", "rev-vdW-DF2 single point on a slab in our DFT code, with a search for lower electronic states, 3 runs (64 to 77 atoms): 60 to 556 s each on 16 vCPUs (AMD EPYC, Intel Xeon).", "r²SCAN+rVV10 single point on a slab in our DFT code, with a search for lower electronic states, 2 runs (64 to 77 atoms): 146 to 346 s each on 16 vCPUs (AMD EPYC, Intel Xeon).", "optB88-vdW single point on a slab in our DFT code, with a search for lower electronic states, 2 runs (64 to 77 atoms): 36 to 72 s each on 16 vCPUs (AMD EPYC, Intel Xeon).", "RPBE single point on a slab in our DFT code, with a search for lower electronic states, 2 runs (64 to 77 atoms): 32 to 61 s each on 16 vCPUs (Intel Xeon).", "searches for saddles and their ends with a learned potential, and not DFT (77 atoms): 24 s on one shared H100.", "rev-vdW-DF2 force constants of an adsorbate by finite differences in our DFT code, 3 runs (77 atoms): 269 to 551 s each on 16 vCPUs (AMD EPYC, Intel Xeon)."]}